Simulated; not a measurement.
{"formula": "GaAs", "space_group": "F-43m", "property": "point defect", "of": {"defect": "Ba on Ga's site"}, "method": {"name": "r²SCAN supercell at one k-point, searched from several starting structures in PBEsol, corrected for its size, and set against HSE06's band edges, with the energies of the states that are stable or nearly so from a larger supercell of 128 atoms", "program": "VASP 6.6.1, with our DFT code for the band edges and the permittivity, and pydefect 0.10.1 for the correction", "known_error": "This sort of defect wasn't checked systematically, but donors' levels deeper than 0.1 eV were 0.4 eV from measured ones on average, and anion vacancies' 0.6 eV; formation energies were 0.5 eV off for Schottky and Frenkel pairs, nearly all in halides, and a like calculation of neutral oxygen vacancies was 0.8 eV off; those tests had no larger supercell."}, "notes": ["Charges from +1 to −1 were calculated, in a supercell of 54 atoms whose images lie 12.0 Å apart. There, at one mean-value k-point, away from Γ, VASP relaxed ten defect structures with PBEsol, and then, with r²SCAN, the best at each charge that the defect held. A relaxation stops, often at its first step in the second functional, once it is predicted to gain under 4 meV more in the first or 8 meV in the second, and that gain is counted. One that runs out of steps may have up to 50 meV left. The size correction (after Kumagai and Oba) uses a static permittivity of 13.6."], "caution": "Some of these results are doubtful; see the notes after them.", "values": {"host_band_gap_eV": 1.35, "stable_charges": [1, 0, -1], "transition_levels": [{"charges": "+1/0", "above_valence_band_eV": 0.28, "below_conduction_band_eV": 1.07}, {"charges": "0/-1", "above_valence_band_eV": 0.62, "below_conduction_band_eV": 0.73}], "formation_energy_with_fermi_level_at_valence_band_top_eV": {"+1": 3.29, "0": 3.57, "-1": 4.19}, "formation_energy_with_fermi_level_in_mid_gap_eV": 3.52, "growth_for_these_energies": {"favours_the_defect": "most", "chemical_potentials_from_elements_at_0_K_eV": {"Ba": -2.48, "Ga": -0.66}, "in_equilibrium_with": ["solid Ba₃As₄ (structure by analogy)", "solid Ba₇Ga₄As₉ from the Materials Project"]}, "unpaired_electrons": {"+1": 0, "0": 1, "-1": 0}, "capture_of_a_carrier": {"charge_before": 0, "captures": "electron", "zero_phonon_line_eV": 0.73, "relaxation_energy_eV": 0.33, "mean_phonon_energy_meV": 20, "huang_rhys_factor": null, "classical_barrier_to_nonradiative_capture_eV": 0.12, "emission_peak_if_radiative_eV": 0.4, "emission_width_at_300_K_eV": 0.32}}, "structure": {"cell": {"a": 5.666}, "sites": [["Ga", "4a", 0, 0, 0], ["As", "4c", 0.25, 0.25, 0.25]], "relaxed_in": "r²SCAN", "starting_structure": "a measured one from the Crystallography Open Database"}, "ground_state": {"method": "r²SCAN", "program": "our DFT code", "energy_above_hull_meV_per_atom": 0, "magnetic_order": "none"}, "notes_on_the_results": {"notes": ["Aligned by the mean electrostatic potential, HSE06's valence-band top lies 0.16 eV below r²SCAN's, and its conduction-band bottom 0.25 eV above r²SCAN's, whose gap is 0.94 eV with the supercell's settings. Unless it is said below, a deep level stays put while those edges move, so its depth changes by that edge's shift.", "With r²SCAN, VASP also relaxed the states that are stable or nearly so in a larger supercell, of 128 atoms whose images lie 16.0 Å apart, and corrected them likewise. That changed their energies by +0.81 eV at +1, +0.23 eV at 0 and −0.18 eV at −1. The results include those changes, while the structures, the relaxation that follows a capture and any other state's energy are the first cell's. Counting from the valence-band top, the first cell alone gave (+1/0) at 0.87 eV; (0/−1) at 1.03 eV. A still larger cell might move (+1/0), (0/−1) and the formation energy by up to as much again, either way.", "At a charge of −1, it has 4 As at 2.90 to 3.04 Å and 2 Ga at 3.33 to 3.43 Å, where Ga had 4 As at 2.45 Å, and lies 1.0 Å off the site, and one As atom has moved 1.4 Å away from the defect's site. At a charge of 0, with one unpaired electron and 50% of the atoms' spin on two As, it has 4 As at 2.94 to 3.07 Å and 4 Ga at 3.50 Å, where Ga had 4 As at 2.45 Å, and lies 1.1 Å off the site, and 2 As atoms have moved 1.0 Å away from the defect's site. At a charge of +1, it has 6 As at 2.98 to 3.43 Å and 4 Ga at 3.46 Å, where Ga had 4 As at 2.45 Å, and lies 1.3 Å off the site, and 2 As atoms have moved 1.0 Å away from the defect's site.", "At a charge of 0 the defect can capture an electron from the conduction-band bottom, which frees 0.73 eV. The atoms then move, by 10.1 amu^½ Å in mass-weighted distance, and give 0.33 eV to phonons, so the emission peaks at 0.40 eV. Of that relaxation, 0.03 eV is the correction for the cell's size, mostly for the ions' polarisation beyond it. The motion and its forces are only those within the cell. By the forces that set off that motion, the phonons' mean energy is 20 meV, and so the Huang–Rhys factor is 17. That makes the band 0.19 eV wide at half its height in the cold, and 0.32 eV at 300 K. The two states' parabolas cross 0.12 eV up, which is the classical barrier to capture without light. Any error in HSE06's gap passes into these energies. Stiff modes rule the phonons' mean energy, and far softer ones the atoms' motion, so that Huang–Rhys factor can't be trusted. In our tests in GaN, this method's emission peaks were 0.15 to 0.9 eV too low.", "These further numbers aren't settled. At a charge of 0 the search for a trapped electron found one that is bound by 0.39 eV, but only 20% of it lies on its leading atom. The distortion that traps the electron costs 0.31 eV, so that its light would peak at 0.65 eV.", "The supercell's shape and volume were held, and the strain around this Ba reaches its images, so the formation energies may be too high or too low.", "This Ba has no valence electron left to give once the defect's charge is −1, so at +1 the further holes are on the host's atoms. At a charge of +1 the larger supercell changed the energy by far more than is usual, so the two cells may have relaxed to different structures, and the energies and levels there are less sure. Only the nearest neighbours are listed, so longer bonds may be left out.", "The functionals r²SCAN, HSE06 and DD-RSH-CAM agree that this defect can turn positive (a donor level) or negative (an acceptor level), and that it is stable at a charge of +1, 0 and −1. A level counts here however deep it is, and needn't dope the crystal. Of the levels that can be compared, (+1/0) differs most: r²SCAN, HSE06 and DD-RSH-CAM put it 21%, 30% and 29% of the way up their gaps, and differ by 9% of the gap. These results aren't independent: each hybrid starts from r²SCAN's structures and spins and tries no other charge, and r²SCAN takes HSE06's band edges.", "Across a series of dopants on Ga's site in this crystal, r²SCAN, HSE06 and DD-RSH-CAM mostly agree on the trend of the levels that all three give as values. Among 19 dopants, 142 pairs of those levels have the same charges and lie at least 5% of the gap apart in some functional, and all three put 128 of these pairs in the same order. That leaves out any level that one of them doesn't settle, on which they may agree less. On whether a dopant can turn positive, negative, both or neither anywhere in the gap, they agree for 26 of the 29 whose stable charges all three give.", "The remaining notes are on the crystal's structure and ground state.", "At its size, the gap in r²SCAN is typically 20 to 40% too narrow, by our tests, and can be under half the real one."]}, "run_times": {"this_property": ["Our DFT code, r²SCAN single point (2 atoms, 6×6×6 k-mesh): 3 s on 4 vCPUs (AMD EPYC).", "Our DFT code, HSE06 single point with band energies (2 atoms, 7×7×7 k-mesh, bands at 1 k-point): 8 s on 16 vCPUs (AMD EPYC).", "Our DFT code, r²SCAN single point with band energies (2 atoms, 7×7×7 k-mesh, bands at 4 k-points): 4 s on 4 vCPUs (AMD EPYC).", "Our DFT code, r²SCAN DFPT Γ-point phonons, permittivity and Born charges with their ground state (2 atoms, 8×8×8 k-mesh, further k-points of its own for the field's response): 16 s on 4 vCPUs (Intel Xeon).", "pydefect, finite-size charge corrections, 20 runs: 2 to 3 s each on 4 vCPUs, summing to 44 s.", "Its runs, timed or not, include those on the perfect crystal, and any on an element, but not those behind its hull of competing phases."]}}